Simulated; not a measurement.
{"formula": "Fe15Co", "space_group": "Pm-3m", "property": "electric field gradients and quadrupole couplings", "method": {"name": "r²SCAN", "program": "dft", "known_error": "In our tests on 74 crystals, none a known magnet or with a U, 83 quadrupole couplings lay typically 10% from the measured ones, but small ones can be far off, and in four salts with nearly degenerate d orbitals Fe's Mössbauer splittings were mostly 1.6 to 3 times too large."}, "notes": ["The gradients are for atoms at rest. Vzz is the tensor's principal value of largest size. A site's number counts its element's sites in the structure's order.", "The gradients are those of the magnetic state, whose order, uneven filling of the orbitals or slight distortion can give a site a gradient or an asymmetry that the structure's symmetry forbids. Where it makes a site's atoms differ, the largest is given.", "The remaining notes are on the crystal's structure and ground state.", "r²SCAN puts the magnetic metals Cr, Fe and Co too low in energy beside many of their compounds, so one that has been made can seem unstable, most of all where that element is among its competing phases.", "r²SCAN can give a metal moments that are too large, or that the real one lacks, and can choose the wrong order."], "values": {"sites": {"Fe1": {"Vzz_1e21_V_per_m2": 0.0}, "Fe2": {"Vzz_1e21_V_per_m2": 0.6, "asymmetry": 0.0, "Vzz_axis": "along ⟨100⟩"}, "Fe3": {"Vzz_1e21_V_per_m2": 0.43, "asymmetry": 0.0, "Vzz_axis": "along ⟨100⟩"}, "Fe4": {"Vzz_1e21_V_per_m2": 0.81, "asymmetry": 0.0, "Vzz_axis": "along ⟨111⟩ (along its bonds to Co and Fe)"}, "Co": {"Vzz_1e21_V_per_m2": 0.0}}}, "structure": {"cell": {"a": 5.709}, "sites": [["Fe", "1a", 0, 0, 0], ["Fe", "3c", 0, 0.5, 0.5], ["Fe", "3d", 0.5, 0, 0], ["Fe", "8g", 0.252, 0.252, 0.252], ["Co", "1b", 0.5, 0.5, 0.5]], "relaxed_in": "r²SCAN", "starting_structure": "a calculated one from the Materials Project"}, "ground_state": {"method": "r²SCAN", "program": "dft", "energy_above_hull_meV_per_atom": 3, "magnetic_order": "ferromagnetic"}, "notes_on_the_results": {"notes": ["By Löwdin's projections, Fe2's d orbitals hold 6.80 electrons, and dxy + dx²−y² − (dxz + dyz)/2 − dz² is 0.00, with z along the axis of Vzz; Fe3's d orbitals hold 6.77 electrons, and dxy + dx²−y² − (dxz + dyz)/2 − dz² is +0.01, with z along the axis of Vzz; Fe4's d orbitals hold 6.77 electrons, and dxy + dx²−y² − (dxz + dyz)/2 − dz² is +0.04, with z along the axis of Vzz. These counts move charge from anions to cations, so they compare only between sites with like neighbours, and to about 0.03 electron. A positive imbalance makes Vzz more positive, but uneven p orbitals, which aren't counted, often outweigh it."]}, "run_times": {"this_property": ["r²SCAN single point with electric field gradients (16 atoms, 11×11×11 k-mesh, spin-polarised): 52 s on 16 vCPUs (AMD EPYC).", "r²SCAN single point with electric field gradients (16 atoms, 500 k-points, spin-polarised): 76 s on 4 vCPUs (AMD EPYC).", "r²SCAN single point (16 atoms, 1,372 k-points, spin-polarised): 78 s on 16 vCPUs (AMD EPYC).", "Together these used 40 vCPU-minutes."]}}